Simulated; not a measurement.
{"formula": "K4YPu3O12", "space_group": "I4/mmm", "property": "effective masses", "method": {"name": "r²SCAN without spin–orbit coupling or phonons, as the bare bands' conductivity masses, averaged over each edge's carriers at 300 K", "program": "The DFT code and BoltzTraP2 26.3.1"}, "notes": ["A carrier's mass is the harmonic mean over directions.", "The distance to the next band is the least at one k-point, among the states within 0.1 eV of the edge.", "A density-of-states mass is that of one band with both spins which would hold as many carriers.", "The moments are held in their order, which a real crystal may have lost at 300 K. Another order, even of nearly the same energy, can halve or double a heavy mass.", "The calculated cell is nearly 4 copies of a smaller one. That folds the bands, so the next band can be the same one, brought from another wavevector.", "In reality an actinide's 5f bands are much changed by spin–orbit coupling and by correlation, which are left out, so the figures for any edge that is made of them are only a rough guide.", "The remaining notes are on the crystal's structure and ground state.", "A partly filled 5f shell has several states in r²SCAN, and a calculation can end in one that is up to 0.1 eV per atom above the lowest, with another gap and another ranking of the magnetic orders. An order of the 5f electrons can distort a crystal far more here than it really does: in our tests it strained a cubic one by 3.5%.", "r²SCAN puts the filled 5f levels of plutonium too high and the empty ones too low, so the real gap may be much wider than r²SCAN's, as it was by 1.5 to 2 eV in our tests of three dioxides.", "The ground state's two gaps alone don't show whether spin–orbit coupling has inverted the bands.", "With spin–orbit coupling a gap in r²SCAN is usually too narrow, unless the bands are inverted, so it needn't be nearer the real one than the gap without.", "r²SCAN can choose the wrong magnetic order, or give one to a crystal that really has none."], "caution": "Some of these results are doubtful; see the notes after them.", "structure": {"cell": {"a": 8.52, "c": 8.523}, "sites": [["K", "8f", 0.25, 0.25, 0.25], ["Y", "2a", 0, 0, 0], ["Pu", "2b", 0, 0, 0.5], ["Pu", "4c", 0, 0.5, 0], ["O", "4d", 0, 0.5, 0.25], ["O", "4e", 0, 0, 0.2639], ["O", "8i", 0.2661, 0, 0], ["O", "8j", 0.2655, 0.5, 0]], "relaxed_in": "r²SCAN", "starting_structure": "a calculated one from the Alexandria database"}, "values": {"electron_mass_mₑ": 6.0, "electron_masses_by_direction_mₑ": {"in the ab plane": 4.2, "along c": 37}, "electron_density_of_states_mass_mₑ": 5.3, "effective_density_of_conduction_states_at_300_K_per_cm3": 3.1e+20, "distance_to_the_next_conduction_band_of_its_spin_eV": 0.02, "distance_to_the_conduction_bottom_of_the_other_spin_eV": 0.17, "hole_mass_mₑ": 4.0, "hole_masses_by_direction_mₑ": {"in the ab plane": 8.9, "along c": 1.9}, "hole_density_of_states_mass_mₑ": 5.9, "effective_density_of_valence_states_at_300_K_per_cm3": 3.6e+20, "distance_to_the_next_valence_band_of_its_spin_eV": 0.25, "distance_to_the_valence_top_of_the_other_spin_eV": 1.48}, "ground_state": {"method": "r²SCAN", "program": "dft", "energy_above_hull_meV_per_atom": 28, "magnetic_order": "ferrimagnetic", "kind_of_order_is_decided_in_this_method": false}, "notes_on_the_results": {"notes": ["Spin–orbit coupling, which is left out, takes much of r²SCAN's gap, so the real masses may be far from these, and even several times lighter.", "The gap of these bands, 0.56 eV, is well under HSE06's, 2.06, so their edges may be other states than the real ones, or have other shapes.", "The remaining notes are on the crystal's structure and ground state.", "The crystal's relaxation began in space group Im-3m with 20 atoms in the primitive cell, and didn't keep that symmetry.", "The ground state's moments on plutonium are the spins alone, without the orbital moments that spin–orbit coupling brings. The real moments on plutonium, and their order, may be quite different, or they may vanish.", "The magnetic order is undecided, since the lowest states are too close to rank with confidence."], "on_the_method": {"known_error": "We have no test on magnets or on bands as narrow as its electrons' and holes', whose masses depend strongly on the functional, and whose real carriers often hop as small polarons."}}, "run_times": {"this_property": ["r²SCAN single point with band energies, 5 runs (20 atoms, 108 k-points, spin-polarised): from 13 s (bands at 27 k-points) to 96 s (bands at 159 k-points) on 16 vCPUs, summing to 3.5 min.", "BoltzTraP2, band interpolation and Boltzmann transport (20 atoms, 14 bands, 223 irreducible k-points): 6 s on 4 vCPUs (Intel Xeon).", "Together these used 57 vCPU-minutes."]}}